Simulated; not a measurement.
{"formula": "PbZrO3", "space_group": "Pbam", "property": "point defect", "of": {"defect": "O vacancy", "site": ["O", "4e", 0, 0, 0.2964]}, "method": {"name": "DD-RSH-CAM supercell at one k-point, with the atoms relaxed from where r²SCAN left them after a search in PBEsol, and corrected for its size, with r²SCAN's changes of energy in a larger supercell of 160 atoms", "program": "VASP 6.6.1, with our DFT code for the band gap and the permittivities, and pydefect 0.10.1 for the correction", "known_error": "Seven anion vacancies' levels were 0.2 eV from measured ones on average; those tests had no larger supercell and no relaxation in the hybrid."}, "notes": ["An element's sites are numbered in the order in which the structure lists them.", "The remaining notes are on the crystal's structure and ground state.", "The gap in r²SCAN is typically 20 to 30% too narrow, by our tests.", "With spin–orbit coupling a gap in r²SCAN is usually too narrow, so it needn't be nearer the real one than the gap without."], "caution": "The crystal's structure or ground state is in some doubt; see the notes after the results.", "values": {"stable_charges": null, "transition_levels": null}, "structure": {"cell": {"a": 5.917, "b": 11.825, "c": 8.221}, "sites": [["Pb", "4g", 0.2027, 0.1302, 0], ["Pb", "4h", 0.1936, 0.1243, 0.5], ["Zr", "8i", 0.2397, 0.3762, 0.2504], ["O", "4e", 0, 0, 0.2964], ["O", "4f", 0, 0.5, 0.269], ["O", "4g", 0.1987, 0.9031, 0], ["O", "4h", 0.2233, 0.8444, 0.5], ["O", "8i", 0.0328, 0.2383, 0.2205]], "relaxed_in": "r²SCAN", "starting_structure": "a measured one from the Crystallography Open Database"}, "ground_state": {"method": "r²SCAN", "program": "our DFT code", "energy_above_hull_meV_per_atom": 34, "magnetic_order": "none"}, "notes_on_the_results": {"notes": ["Charges from +2 to −4 were calculated, in a supercell of 80 atoms whose images lie 10.1 Å apart. There, at one mean-value k-point, away from Γ, VASP relaxed 40 defect structures with PBEsol, and then, with r²SCAN, the best at each charge that the defect held. A relaxation stops, often at its first step in the second functional, once it is predicted to gain under 4 meV more in the first or 8 meV in the second, and that gain is counted. One that runs out of steps may have up to 50 meV left. The size correction (after Kumagai and Oba) uses a static permittivity of 45 to 153 by axis. Each of three sites of O had its own search through the charges. The numbers here are for the site O1, on which the defect costs least in r²SCAN, to within 0.1 eV, in mid-gap. Of the five sites that O has, only three were calculated.", "VASP then relaxed the perfect cell and seven of the defect's structures in DD-RSH-CAM, on the same lattice. The perfect cell's atoms moved by up to 0.09 Å, which gained 0.22 eV, and the defect's structures were given the same moves beforehand. The valence-band top is the perfect cell's highest level, moved by r²SCAN's step from its k-point to the true top. The gap of 4.38 eV is DD-RSH-CAM's by our DFT code on r²SCAN's structure, plus the 0.04 eV by which relaxing widened it at the cell's k-point. These values leave out spin–orbit coupling, which narrows the ground state's gap by 0.29 eV. DD-RSH-CAM's share of exact exchange falls from 100% at short range to 18% at long range, which is the inverse of the crystal's electronic permittivity, and is half way between at 0.4 Å. Where a band edge is made of d levels whose shell isn't full, DD-RSH-CAM's gap can be far too wide: by 1 to 3 eV in the monoxides from MnO to NiO (Liu et al., 2020, J. Phys.: Condens. Matter 32, 015502). In our tests it is 0.7 eV too wide in TiO₂, whose shell is empty, and in LiCoO₂, whose cobalt has no moment, it is 6.5 eV where HSE06 gives 4.2.", "With r²SCAN, VASP also relaxed the states that are stable or nearly so in a larger supercell, of 160 atoms whose images lie 14.4 Å apart, and corrected them likewise. That changed their energies by −0.01 eV at +2, −0.02 eV at +1, −0.02 eV at 0, −0.02 eV at −1, 0.00 eV at −2, −0.05 eV at −3 and −0.33 eV at −4. DD-RSH-CAM wasn't run in that cell, and its energies at those charges are given the same changes. A still larger cell might move a level by up to as much again, either way.", "Its levels in DD-RSH-CAM aren't settled, since the perfect crystal itself gains 0.36 eV in that hybrid, on r²SCAN's lattice, by the distortion that the defect sets off.", "Counting from the valence-band top, the study from r²SCAN's energies, in HSE06's gap of 3.9 eV, has (+2/0) at 2.77 eV; (0/−2) at 3.52 eV; (−2/−4) at 3.54 eV. That puts (+2/0) 1.09 eV, (0/−2) 0.34 eV and (−2/−4) 0.32 eV below HSE06's conduction-band bottom. Not all of that study's levels are settled.", "These further numbers aren't settled. By DD-RSH-CAM's own states, at +2, +1, 0, −1, −2, −3 and −4, (+2/0) lies 0.97 eV below the conduction-band bottom, (0/−2) lies 0.45 eV below the conduction-band bottom and (−2/−4) lies 0.28 eV below the conduction-band bottom.", "The remaining notes are on the crystal's structure and ground state.", "The ground state's band edges weren't searched for again with spin–orbit coupling, so its gap with that may be too wide."]}, "run_times": {"this_property": ["Our DFT code, r²SCAN DFPT permittivity and Born charges with their ground state (40 atoms, 16 k-points, further k-points of its own for the field's response): 35 s on 16 vCPUs (AMD EPYC).", "Our DFT code, RPA@r²SCAN dielectric matrix at one q-point with its ground state (40 atoms, 2 k-points, 2,400 empty bands, 100 eV screening cutoff): 3.2 min on 16 vCPUs (AMD EPYC).", "Our DFT code, DD-RSH-CAM single point (40 atoms, 18 k-points): 2.2 min on 32 vCPUs (AMD EPYC).", "Our DFT code, DD-RSH-CAM's screened stand-in single point with band energies (40 atoms, 18 k-points, bands at 5 k-points): 4.5 min on 32 vCPUs (AMD EPYC).", "Our DFT code, r²SCAN single point (40 atoms, 16 k-points): 17 s on 4 vCPUs (AMD EPYC).", "Our DFT code, HSE06 single point with band energies (40 atoms, 18 k-points, bands at 5 k-points): 3.3 min on 32 vCPUs (AMD EPYC).", "Our DFT code, r²SCAN single point with band energies (40 atoms, 32 k-points, bands at 4 k-points): 9 s on 16 vCPUs (AMD EPYC).", "Our DFT code, r²SCAN DFPT Γ-point phonons, permittivity and Born charges with their ground state (40 atoms, 16 k-points, further k-points of its own for the field's response): 2.6 min on 16 vCPUs (AMD EPYC).", "Our DFT code, r²SCAN DFPT Γ-point phonons with their ground state (40 atoms, 72 k-points): 5.9 min on 16 vCPUs (AMD EPYC).", "pydefect, finite-size charge corrections, 59 runs: 2 to 5 s each on 4 vCPUs, summing to 2.3 min.", "Its runs, timed or not, include those on the perfect crystal, and the semilocal search for the defect's structures."]}}